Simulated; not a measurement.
{"formula": "Ta4AlC3", "space_group": "P6_3/mmc", "property": "a first look at the mean thermal expansion and, from orthorhombic up, each axis's", "method": {"name": "quasi-harmonic phonons in a learned potential, starting from the crystal as relaxed in r²SCAN", "program": "the learned potential PET-OMat", "settings": {"potential": "PET-OMat"}, "run_in": "PET-OMat", "by_quantity": ["bulk modulus: PET-OMat, Reuss's bound at 300 K, on a structure that the potential relaxed and DFT didn't", "Grüneisen parameter: PET-OMat, quasi-harmonic to first order, on a structure that the potential relaxed and DFT didn't, at 300 K", "heat capacity: PET-OMat, quasi-harmonic to first order, at constant pressure, on a structure that the potential relaxed and DFT didn't, at 300 K", "linear thermal expansion: PET-OMat, quasi-harmonic to first order, on a structure that the potential relaxed and DFT didn't, at 300 K; a mean over directions", "mean linear thermal expansion: PET-OMat, quasi-harmonic to first order, on a structure that the potential relaxed and DFT didn't; a mean over directions"], "in_general": "The potential, not DFT, relaxes the crystal, whose phonons are calculated with it pulled and pushed. Grüneisen's relation gives the expansion, at the volume of 0 K. A potential's phonons can change erratically with strain. Which axis expands most is often wrong. The potential gives the forces and stresses. Our own scripts relax the crystal and take its compliance and force constants by finite differences, phonopy interpolates those, and the scripts sum over the modes.", "caveats": ["This first-order formula was chosen here over the full quasi-harmonic one because it matched measured expansions better, and this crystal may have been among those compared.", "Two forms have this group. This is β, with some Ta in trigonal prisms of C, and α is calculated apart."]}, "values": {"mean_linear_thermal_expansion_at_300_K_by_a_learned_potential_in_10⁻⁶/K": 6.0, "mean_linear_thermal_expansion_from_300_to_1000_K_by_a_learned_potential_in_10⁻⁶/K": 6.9, "mean_Grüneisen_parameter_at_300_K_by_a_learned_potential": 1.61, "thermal_pressure_coefficient_at_300_K_by_a_learned_potential_in_MPa/K": 4.02, "Reuss_bulk_modulus_at_300_K_by_a_learned_potential_in_GPa": "224.3 (and 226.2 at 0 K without vibrations)", "heat_capacity_at_constant_pressure_at_300_K_by_a_learned_potential_in_J/(K·mol_of_atoms)": 19.8, "thermal_expansion_along_a_at_300_K_by_a_learned_potential_in_10⁻⁶/K": 6.2, "thermal_expansion_along_b_at_300_K_by_a_learned_potential_in_10⁻⁶/K": 6.2, "thermal_expansion_along_c_at_300_K_by_a_learned_potential_in_10⁻⁶/K": 5.4}, "structure": {"cell": {"a": 3.089, "c": 24.614}, "sites": [["Ta", "4f", "1/3", "2/3", 0.0547], ["Ta", "4f", "1/3", "2/3", 0.6593], ["Al", "2c", "1/3", "2/3", 0.25], ["C", "2a", 0, 0, 0], ["C", "4e", 0, 0, 0.1104]], "relaxed_in": "r²SCAN", "starting_structure": "a calculated one from the Materials Project"}, "notes_on_the_results": {"notes": ["Thermal expansion, quasi-harmonic to first order, in the learned potential PET-OMat, which learned PBE. The potential itself relaxed the crystal, to 12.92 Å³ per atom, and every value here is for that structure, which DFT didn't relax. The phonons are on a dense mesh, with the crystal pulled and pushed a little. The axes are those of its cell in P6_3/mmc, with a = 3.13 and c = 24.34 Å. The values along them are very unsure: the length of our pulls alone can part two equivalent directions by 10 × 10⁻⁶/K, as it did when hcp Zr was treated as orthorhombic. It leaves out electrons, spins, defects, melting and other changes of phase, and any anharmonicity beyond the modes' shift with strain.", "At 300 K the mean linear coefficient is 6.0 × 10⁻⁶/K: 6.2 across c and 5.4 along c. The mean coefficient is 3.1 at 100 K, 5.0 at 200 K, 6.5 at 400 K, 6.8 at 500 K, 7.1 at 700 K, 7.3 at 1000 K and 7.3 at 1300 K, and averages 6.9 from 300 to 1000 K. The modes and the stiffness are kept as at 0 K, so a real crystal's coefficient usually rises further when hot.", "At 300 K the coefficient is the mean Grüneisen parameter, 1.61, times the heat capacity, 2.50 J/(K cm³), over three times the bulk modulus, 225.1 GPa by Reuss's bound, all at the volume that zero-point motion gives at 0 K. The first two multiply to the thermal pressure coefficient, by which the pressure rises at fixed volume: 4.02 MPa/K.", "The lowest third of the modes, at 123 cm⁻¹ on average and with 96% of their kinetic energy on Ta, have a Grüneisen parameter of 1.57, and add 2.4 × 10⁻⁶/K to the mean coefficient. For the middle third (247 cm⁻¹, 53% on Ta) those are 1.80 and 2.5, and for the highest (617 cm⁻¹, 98% on C) 1.33 and 1.1.", "If the cell were held, the thermal pressure would grow by 4.07 across c and 3.92 along c, in MPa/K. The compliances that turn that into strain, at the volume of 0 K, are S₁₁ + S₁₂ = 2.77, S₁₃ = −1.29 and S₃₃ = 4.05 per TPa.", "Zero-point motion changes the static crystal's volume by +0.51%, and warming to 300 K by a further +0.33%. That takes the bulk modulus from the static crystal's 226.2 GPa to 224.3. The heat capacity at 300 K is 19.6 J/(K·mol of atoms) at constant volume, and 19.8 at constant pressure."], "on_the_method": {"caveats": ["The phonons are on a dense mesh, with the crystal pulled and pushed a little. The axes are those of its cell in P6_3/mmc, with a = 3.13 and c = 24.34 Å. The values along them are very unsure: the length of our pulls alone can part two equivalent directions by 10 × 10⁻⁶/K, as it did when hcp Zr was treated as orthorhombic. It leaves out electrons, spins, defects, melting and other changes of phase, and any anharmonicity beyond the modes' shift with strain."]}}, "run_times": {"this_calculation": ["The learned potential PET-OMat, relaxation (16 atoms): 13 s on 4 vCPUs (AMD EPYC).", "The learned potential PET-OMat, relaxation, and quasi-harmonic phonons in supercells (16-atom unit cell): 8.3 min on 4 vCPUs (AMD EPYC).", "Together these used 34 vCPU-minutes."]}}